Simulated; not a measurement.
{"formula": "HgH4Se", "space_group": "P-1", "property": "relaxed structure and formation energy", "method": {"name": "r²SCAN+rVV10", "program": "dft", "known_error": "On layered crystals in our tests, it missed measured formation enthalpies by 0.08 eV per atom and volumes by 1.9% on average. Its competing phases and elements may have used any of our builds. Put on one zero, their energies agreed within 0.13 meV per atom in nine of ten, but about one magnetic run in fifty ended in another state."}, "notes": ["The values with spin–orbit coupling rest on a further run, with no atom moved. All the others leave it out.", "The hull is built from a list of measured and predicted phases of these elements, in the same method. Most of those were relaxed by a learned potential and then loosely by DFT, which in a few left the potential's cell as it was.", "The states at the Fermi level are averaged over about 0.1 eV.", "The formation energy leaves out zero-point energy, which matters with so much hydrogen.", "A label such as H1 counts that element's sites, in the structure's order.", "Our list of phases has no other structure of this formula, so none was compared."], "structure": {"cell": {"a": 2.846, "b": 5.371, "c": 12.144, "alpha": 77.26, "beta": 90.19, "gamma": 89.85}, "sites": [["Hg", "2i", 0.2833, 0.1935, 0.1111], ["H", "2i", -0.0117, 0.2885, 0.3677], ["H", "2i", -0.0607, 0.1499, 0.3882], ["H", "2i", 0.4767, 0.2819, 0.6249], ["H", "2i", 0.4154, 0.2809, 0.5653], ["Se", "2i", 0.2686, 0.6803, 0.1379]], "relaxed_in": "r²SCAN+rVV10", "before_relaxation": {"source": "a calculated one from the Alexandria database", "space_group": "P-1", "cell": {"a": 3.091, "b": 5.161, "c": 13.455, "alpha": 84.78, "beta": 84.98, "gamma": 89.97}, "sites": [["Hg", "2i", 0.2174, 0.2288, 0.0866], ["H", "2i", 0.0488, 0.287, 0.3771], ["H", "2i", 0.0583, 0.1413, 0.383], ["H", "2i", 0.4521, 0.2912, 0.623], ["H", "2i", 0.4531, 0.2836, 0.5675], ["Se", "2i", 0.1993, 0.7179, 0.1329]]}}, "values": {"formation_energy_eV_per_atom": 0.027, "energy_above_hull_meV_per_atom": 114, "cohesive_energy_eV_per_atom": 2.1, "band_gap_eV": 0.0, "states_at_fermi_level_per_eV_per_atom": 0.09, "unenhanced_sommerfeld_coefficient_mJ_per_K2_per_mol_of_atoms": 0.2, "density_g_per_cm3": 5.2, "volume_Å3_per_atom": 15.09, "magnetic_order": "none", "formation_energy_with_spin_orbit_eV_per_atom": 0.027, "band_gap_with_spin_orbit_eV": 0.0, "states_at_fermi_level_with_spin_orbit_per_eV_per_atom": 0.09, "dimensions_of_bonding": 2, "is_polar": false, "nearest_neighbours_Å": {"H–H": 0.74, "Hg–Se": 2.7}, "neighbours": {"Hg": "4 Se (2 at 2.70 to 2.71 and 2 at 3.22 to 3.34 Å) and 2 Hg at 2.85 Å [HgSe₄, with angles of 51 to 166°; 4 more Se at 3.89 to 3.96 Å]", "H1": "1 H at 0.74 Å", "H2": "1 H at 0.74 Å", "H3": "1 H at 0.74 Å", "H4": "1 H at 0.74 Å", "Se": "4 Hg (2 at 2.70 to 2.71 and 2 at 3.22 to 3.34 Å) and 2 Se at 2.85 Å"}, "lowest_mixture_of_other_formulas": [{"formula": "H2", "space_group": "I4/mmm", "share_of_atoms": 0.667, "formation_energy_eV_per_atom": -0.004, "structure_is_from": "the Materials Project"}, {"formula": "HgSe", "space_group": "P3_221", "share_of_atoms": 0.333, "formation_energy_eV_per_atom": -0.254, "structure_is_from": "the Materials Project"}], "energy_above_that_mixture_meV_per_atom": 114}, "notes_on_the_results": {"notes": ["DFT reaches this structure both by itself and after a learned potential has taken the relaxation's first steps. No distortion of lower symmetry was looked for, except any that an order of spins or orbitals brings, so the crystal may be unstable against one.", "Through its 4 Se, Hg shares edges with 4 Hg, and corners with 4 Hg (Hg–Se–Hg 51 to 166°).", "The strongest bonds, judged by their lengths, form layers and separate H₂ groups, and the shortest contact between those is H–H at 2.48 Å. That joins two of one kind of part, and not parts of different kinds.", "The formation energy is relative to solid Hg, H₂ molecules and trigonal Se.", "The HgSe in the mixture lies 24 meV per atom below its usual form, which is in space group F-43m (COD 9000047).", "No lower state came from starting with parallel spins."]}, "run_times": {"relaxation_and_ground_state": ["The learned potential PET-MAD, first guess at the structure, which DFT may not use (12 atoms): 11 s on 4 vCPUs (Intel Xeon).", "r²SCAN+rVV10 single point, 5 runs (12 atoms): from 8 s (48 k-points, spin-polarised) to 16 s (216 k-points, light settings) on 16 vCPUs (Intel Xeon), summing to 55 s.", "r²SCAN+rVV10 relaxation, 9 runs (12 atoms): from 15 s (234 k-points, 2 steps) to 74 s (96 k-points, 23 steps) on 16 vCPUs (Intel Xeon), summing to 7.0 min.", "r²SCAN+rVV10 single point with band energies (12 atoms, 288 k-points, bands at 646 k-points): 23 s on 16 vCPUs (Intel Xeon).", "r²SCAN+rVV10 single point with density of states (12 atoms, 120 k-points, 960-point k-mesh for the density of states): 13 s on 16 vCPUs (Intel Xeon).", "r²SCAN+rVV10+SOC single point with density of states (12 atoms, 120 k-points, 960-point k-mesh for the density of states): 47 s on 16 vCPUs (Intel Xeon).", "Together these used 2.5 vCPU-hours."]}}